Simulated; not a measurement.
{"formula": "Nb12Ga3Ge", "space_group": "Pmmm", "property": "orbital make-up of the electronic states", "method": {"name": "r²SCAN, with Löwdin's projections of the states", "program": "our DFT code", "known_error": "In our tests on 61 crystals, our DFT code and VASP agreed within 0.05 eV on a centre and 1 point on a share nine times in ten, but another choice of orbitals often changes a share by 10 to 60% of itself, and typically moves a centre by 0.1 eV, or by 0.3 for an early metal's d and 0.7 for a metal's p."}, "notes": ["Our DFT code projects the states on free atoms' orbitals, made orthogonal by Löwdin's method, and our own script averages over energy, so counts and shares are approximate.", "A shell's centre is the mean energy of the middle 80% of its filled states, over all its element's atoms, and its marks are the means around their 10% and 90% points. Its count includes its share of the bonds, so a formally empty shell has one too.", "Energies are from the Fermi level, and states are counted down to −17 eV. A shell may have gaps between its marks, so its centre is a mean and needn't be a level. Weight in a distant band can pull a mark far out, and the centre too.", "Densities of states are of both spins, and are converged to about 5%, except beside narrow peaks and in dips. Those at the Fermi level are averaged over about 0.1 eV, so beside a steep edge they take in its tail.", "The rest of the states lies in shells that aren't named, such as most elements' outer s, or in no orbital, as between the atoms. Most metals' empty p shells aren't projected on, so their neighbours' counts and shares take in part of that weight."], "structure": {"cell": {"a": 5.158, "b": 5.158, "c": 10.313}, "sites": [["Nb", "2i", 0.2505, 0, 0], ["Nb", "2j", 0.2523, 0, 0.5], ["Nb", "2r", 0, 0.5, 0.1237], ["Nb", "2r", 0, 0.5, 0.3753], ["Nb", "4v", 0.5, 0.2509, 0.2511], ["Ga", "1f", 0.5, 0.5, 0], ["Ga", "2q", 0, 0, 0.2505], ["Ge", "1h", 0.5, 0.5, 0.5]], "relaxed_in": "r²SCAN", "starting_structure": "a calculated one from the Materials Project"}, "values": {"filled_shells": {"Nb 4d": {"electrons_per_atom": 4.3, "centre_eV": -1.91, "lower_mark_eV": -4.2, "upper_mark_eV": -0.3}, "Ga 4s": {"electrons_per_atom": 1.0, "centre_eV": -7.08, "lower_mark_eV": -7.7, "upper_mark_eV": -4.1}, "Ga 4p": {"electrons_per_atom": 2.3, "centre_eV": -2.67, "lower_mark_eV": -4.4, "upper_mark_eV": -0.8}, "Ge 4s": {"electrons_per_atom": 1.2, "centre_eV": -9.39, "lower_mark_eV": -9.7, "upper_mark_eV": -6.2}, "Ge 4p": {"electrons_per_atom": 2.9, "centre_eV": -3.44, "lower_mark_eV": -4.7, "upper_mark_eV": -1.1}}, "states_at_the_fermi_level_per_eV_per_atom": 1.57, "mean_states_per_eV_per_atom_in_ranges_from_the_fermi_level": {"−1.5 to 0 eV": 0.91, "−0.3 to 0 eV": 1.14, "0 to 0.3 eV": 1.38, "0 to 1.5 eV": 0.57}, "shares_at_the_fermi_level_percent": {"Nb 4d": 84, "Ga 4p": 6, "Ge 4p": 2, "Ga 4s": 1, "the rest": 8}, "states_at_the_fermi_level_per_eV_per_atom_of_its_element": {"Nb 4d": 1.75, "Ga 4s": 0.046, "Ga 4p": 0.51, "Ge 4s": 0.049, "Ge 4p": 0.39}}, "ground_state": {"method": "r²SCAN", "program": "our DFT code", "energy_above_hull_meV_per_atom": 50, "magnetic_order": "none"}, "notes_on_the_results": {"notes": ["Within 1.5 eV of the Fermi level the density of states, per eV and atom and averaged over about 0.1 eV, is highest (1.66) at +0.05 eV. It stays above half of that from −0.68 to +0.28 eV. Within 1.5 eV of the Fermi level it is lowest (0.24) at +0.60 eV."]}, "run_times": {"this_property": ["Our DFT code, r²SCAN single point with density of states (16 atoms, 196 k-points, 1,183-point k-mesh for the density of states): 72 s on 16 vCPUs (Intel Xeon)."]}}